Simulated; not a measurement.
{"formula": "BaC2O4·H2O", "space_group": "C2/m", "property": "band gap under pressure", "method": {"name": "r²SCAN, from cells of slightly less and more volume with the shape and atoms relaxed, at 0 K", "program": "dft", "known_error": "In our tests of r²SCAN on nine mostly stiff crystals without moments, the gap's dE/d ln V was on average 1.0 eV from the measured one and its dE/dP 7 meV per GPa, though a soft crystal's error per GPa can be many times that."}, "notes": ["The remaining notes are on the crystal's structure and ground state.", "The gap in r²SCAN is typically 20 to 30% too narrow, by our tests."], "caution": "Some of these results are doubtful; see the notes after them.", "values": {"gap_slope_with_pressure_meV_per_GPa": -24.0, "gap_slope_with_log_volume_eV": 1.02, "least_direct_gap_slope_with_log_volume_eV": 0.55, "hydrostatic_bulk_modulus_GPa": 42.3}, "structure": {"cell": {"a": 10.147, "b": 7.929, "c": 6.897, "beta": 122.48}, "sites": [["Ba", "4i", 0.2172, 0, 0.3179], ["H", "8j", 0.0462, 0.3975, 0.828], ["C", "8j", 0.1385, 0.0989, 0.7619], ["O", "4i", 0.475, 0, 0.263], ["O", "8j", 0.0879, 0.1676, 0.8742], ["O", "8j", 0.1857, 0.1708, 0.6487]], "relaxed_in": "r²SCAN", "starting_structure": "a measured one, of the deuterated compound, from the Crystallography Open Database"}, "ground_state": {"method": "r²SCAN", "program": "dft", "energy_above_hull_meV_per_atom": 46, "band_gap_eV": 3.58, "magnetic_order": "none"}, "notes_on_the_results": {"notes": ["With 2% less and more volume (steps of 0.02 in ln V), and the shape and atoms relaxed, the pressure changes by +0.89 and −0.80 GPa, which is a bulk modulus of 42.3 GPa. Each 1% of volume changes a by 0.36%, b by 0.18% and c by 0.26%, and the angles too.", "The r²SCAN gap changes by −21 meV when squeezed and by +19 meV when stretched, so dE/d ln V is 1.02 eV and dE/dP is −24.0 meV per GPa.", "The least direct gap changes by −12 meV when squeezed and by +10 meV when stretched, so its dE/d ln V is 0.55 eV and its dE/dP is −13.0 meV per GPa.", "A slope of under 1 eV in the volume is within the method's error, so even its sign is unsure."]}, "run_times": {"this_property": ["r²SCAN relaxation in a fixed cell, 9 runs (20 atoms, 180 k-points): from 13 s (3 steps) to 19 s (6 steps) on 16 vCPUs (AMD EPYC), summing to 2.5 min.", "r²SCAN single point with band energies, 3 runs (20 atoms): from 7 s to 9 s (both of those: 48 k-points, bands at 47 k-points) on 16 vCPUs (AMD EPYC), summing to 23 s.", "Together these used 45 vCPU-minutes."]}}